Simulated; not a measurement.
{"series": "Core levels after adsorption of the methylchlorosilanes on bare monoclinic HfO₂(001)", "what_changes": "the number of Cl", "about": "These values are gathered from the members' own records, and the series may have further members that aren't given here. A pair of members is compared in the methods that have both. The methods disagree on it if two put it in opposite orders, each by more than any stated margin, and it's otherwise too close to tell if one is within that margin. Signs are counted likewise. A percentage is null where the mean size is within the margin. Agreement between methods doesn't show that they're right.", "quantities": [{"quantity": "Si 2p3/2 binding energy from the clean face's vacuum level, in eV", "methods_and_checks": ["Plane-wave PAW DFT in VASP 6.6.1, as the difference of total energies with and without a core hole, corrected on a surface for the hole's periodic images. Each functional takes the same structure, which r²SCAN+rVV10 in our DFT code relaxed, mostly from a learned potential's proposal. Each element's binding energies are tied to one measured line, so the functionals' agreement on their size shows little, and it's their changes between members that test them. The runs have a frozen core, and on our test molecules r²SCAN's 2p shifts of Al, Si, P and S were on average 6 to 7% larger than all-electron PySCF's, by up to 0.6 eV, and some metals' were off by as large a share or more. A small shift whose initial- and final-state parts nearly cancel can be off by a larger one. A member with unlike atoms of an element gives the sort that its note names. Unless the quantity names an element, that atom can be of another element from one member to the next, as the one that binds comes first. Outside metals each face has its own zero, its vacuum level, so a change of binding energy between faces includes that of their potentials, and spectra wouldn't show it as it stands. Members can differ in their site and coverage, and their own records have the known errors."], "members": [{"member": "SiMe4", "note": "2p3/2 of Si in SiMe4, bonded to 4 C; its sort is unchecked against measurements", "r²SCAN": 105.73, "HSE06": 105.76, "PBEsol": 105.71}, {"member": "SiMe3Cl", "note": "2p3/2 of Si in SiMe3Cl, bonded to 3 C and Cl; its sort is unchecked against measurements", "r²SCAN": 107.5, "HSE06": 107.58, "PBEsol": 107.42}, {"member": "SiCl4", "note": "2p3/2 of Si in SiCl4, bonded to 4 Cl, and to 2 O of the surface; its sort is unchecked against measurements", "r²SCAN": 108.01, "HSE06": 108.12, "PBEsol": 107.8}], "agreement": {"margin": 0.1, "all methods": {"on_each_member's_sign": {"agree": 3, "disagree": 0}, "on_each_pair's_order": {"agree": 3, "disagree": 0}}, "HSE06 against r²SCAN": {"on_each_member's_sign": {"agree": 3, "disagree": 0}, "on_each_pair's_order": {"agree": 3, "disagree": 0}, "mean_difference": 0.0733, "mean_absolute_difference_as_percent_of_the_mean_size": 0.1, "mean_absolute_difference_in_changes_between_members_as_percent_of_their_mean_size": 3.5}, "PBEsol against r²SCAN": {"on_each_member's_sign": {"agree": 3, "disagree": 0}, "on_each_pair's_order": {"agree": 3, "disagree": 0}, "mean_difference": -0.103, "mean_absolute_difference_as_percent_of_the_mean_size": 0.1, "mean_absolute_difference_in_changes_between_members_as_percent_of_their_mean_size": 8.3}}}, {"quantity": "shift of the named atom's line from the free molecule's, in eV", "methods_and_checks": ["Plane-wave PAW DFT in VASP 6.6.1, as the difference of total energies with and without a core hole, corrected on a surface for the hole's periodic images. Each functional takes the same structure, which r²SCAN+rVV10 in our DFT code relaxed, mostly from a learned potential's proposal. Each element's binding energies are tied to one measured line, so the functionals' agreement on their size shows little, and it's their changes between members that test them. The runs have a frozen core, and on our test molecules r²SCAN's 2p shifts of Al, Si, P and S were on average 6 to 7% larger than all-electron PySCF's, by up to 0.6 eV, and some metals' were off by as large a share or more. A small shift whose initial- and final-state parts nearly cancel can be off by a larger one. A member with unlike atoms of an element gives the sort that its note names. Unless the quantity names an element, that atom can be of another element from one member to the next, as the one that binds comes first. Outside metals each face has its own zero, its vacuum level, so a change of binding energy between faces includes that of their potentials, and spectra wouldn't show it as it stands. Members can differ in their site and coverage, and their own records have the known errors."], "members": [{"member": "SiMe4", "note": "2p3/2 of Si in SiMe4, bonded to 4 C; counted from free SiMe4's Si bonded to 4 C; its sort is unchecked against measurements", "r²SCAN": 0.03, "HSE06": 0.04, "PBEsol": -0.02}, {"member": "SiMe3Cl", "note": "2p3/2 of Si in SiMe3Cl, bonded to 3 C and Cl; counted from free SiMe3Cl's Si bonded to 3 C and Cl; its sort is unchecked against measurements", "r²SCAN": 0.59, "HSE06": 0.63, "PBEsol": 0.52}, {"member": "SiCl4", "note": "2p3/2 of Si in SiCl4, bonded to 4 Cl, and to 2 O of the surface; counted from free SiCl4's Si bonded to 4 Cl; its sort is unchecked against measurements", "r²SCAN": -2.19, "HSE06": -2.16, "PBEsol": -2.19}], "agreement": {"margin": 0.1, "all methods": {"on_each_member's_sign": {"agree": 2, "disagree": 0, "too_close_to_tell": 1}, "on_each_pair's_order": {"agree": 3, "disagree": 0}}, "HSE06 against r²SCAN": {"on_each_member's_sign": {"agree": 2, "disagree": 0, "too_close_to_tell": 1}, "on_each_pair's_order": {"agree": 3, "disagree": 0}, "mean_difference": 0.0267, "mean_absolute_difference_as_percent_of_the_mean_size": 2.8, "mean_absolute_difference_in_changes_between_members_as_percent_of_their_mean_size": 1.1}, "PBEsol against r²SCAN": {"on_each_member's_sign": {"agree": 2, "disagree": 0, "too_close_to_tell": 1}, "on_each_pair's_order": {"agree": 3, "disagree": 0}, "mean_difference": -0.04, "mean_absolute_difference_as_percent_of_the_mean_size": 4.3, "mean_absolute_difference_in_changes_between_members_as_percent_of_their_mean_size": 2.5}}}, {"quantity": "C 1s binding energy from the clean face's vacuum level, in eV", "methods_and_checks": ["Plane-wave PAW DFT in VASP 6.6.1, as the difference of total energies with and without a core hole, corrected on a surface for the hole's periodic images. Each functional takes the same structure, which r²SCAN+rVV10 in our DFT code relaxed, mostly from a learned potential's proposal. Each element's binding energies are tied to one measured line, so the functionals' agreement on their size shows little, and it's their changes between members that test them. The runs have a frozen core, and on our test molecules r²SCAN's 2p shifts of Al, Si, P and S were on average 6 to 7% larger than all-electron PySCF's, by up to 0.6 eV, and some metals' were off by as large a share or more. A small shift whose initial- and final-state parts nearly cancel can be off by a larger one. A member with unlike atoms of an element gives the sort that its note names. Unless the quantity names an element, that atom can be of another element from one member to the next, as the one that binds comes first. Outside metals each face has its own zero, its vacuum level, so a change of binding energy between faces includes that of their potentials, and spectra wouldn't show it as it stands. Members can differ in their site and coverage, and their own records have the known errors."], "members": [{"member": "SiMe4", "note": "1s of C in SiMe4, bonded to 3 H and Si, and to Hf of the surface; its sort is unchecked against measurements", "r²SCAN": 289.59, "HSE06": 289.63, "PBEsol": 289.59}, {"member": "SiMe3Cl", "note": "1s of C in SiMe3Cl, bonded to 3 H and Si; its sort is unchecked against measurements", "r²SCAN": 290.37, "HSE06": 290.41, "PBEsol": 290.38}], "agreement": {"margin": 0.1, "all methods": {"on_each_member's_sign": {"agree": 2, "disagree": 0}, "on_each_pair's_order": {"agree": 1, "disagree": 0}}, "HSE06 against r²SCAN": {"on_each_member's_sign": {"agree": 2, "disagree": 0}, "on_each_pair's_order": {"agree": 1, "disagree": 0}, "mean_difference": 0.04, "mean_absolute_difference_as_percent_of_the_mean_size": 0.0, "mean_absolute_difference_in_changes_between_members_as_percent_of_their_mean_size": 0.0}, "PBEsol against r²SCAN": {"on_each_member's_sign": {"agree": 2, "disagree": 0}, "on_each_pair's_order": {"agree": 1, "disagree": 0}, "mean_difference": 0.005, "mean_absolute_difference_as_percent_of_the_mean_size": 0.0, "mean_absolute_difference_in_changes_between_members_as_percent_of_their_mean_size": 1.3}}}, {"quantity": "shift from the substrate's own line, of a surface atom that the species has changed, in eV", "methods_and_checks": ["Plane-wave PAW DFT in VASP 6.6.1, as the difference of total energies with and without a core hole, corrected on a surface for the hole's periodic images. Each functional takes the same structure, which r²SCAN+rVV10 in our DFT code relaxed, mostly from a learned potential's proposal. Each element's binding energies are tied to one measured line, so the functionals' agreement on their size shows little, and it's their changes between members that test them. The runs have a frozen core, and on our test molecules r²SCAN's 2p shifts of Al, Si, P and S were on average 6 to 7% larger than all-electron PySCF's, by up to 0.6 eV, and some metals' were off by as large a share or more. A small shift whose initial- and final-state parts nearly cancel can be off by a larger one. A member with unlike atoms of an element gives the sort that its note names. Unless the quantity names an element, that atom can be of another element from one member to the next, as the one that binds comes first. Outside metals each face has its own zero, its vacuum level, so a change of binding energy between faces includes that of their potentials, and spectra wouldn't show it as it stands. Members can differ in their site and coverage, and their own records have the known errors."], "members": [{"member": "SiMe4", "note": "4f7/2 of surface Hf bonded to 5 O, and to C of the species; its sort is unchecked against measurements", "r²SCAN": 0.12, "HSE06": 0.14, "PBEsol": 0.1}, {"member": "SiMe3Cl", "note": "4f7/2 of surface Hf bonded to 4 O, and to Cl of the species; its sort is unchecked against measurements", "r²SCAN": 0.26, "HSE06": 0.28, "PBEsol": 0.26}, {"member": "SiCl4", "note": "4f7/2 of surface Hf bonded to 5 O, and to Cl of the species; its sort is unchecked against measurements", "r²SCAN": 0.13, "HSE06": 0.16, "PBEsol": 0.12}], "agreement": {"margin": 0.1, "all methods": {"on_each_member's_sign": {"agree": 2, "disagree": 0, "too_close_to_tell": 1}, "on_each_pair's_order": {"agree": 2, "disagree": 0, "too_close_to_tell": 1}}, "HSE06 against r²SCAN": {"on_each_member's_sign": {"agree": 3, "disagree": 0}, "on_each_pair's_order": {"agree": 2, "disagree": 0, "too_close_to_tell": 1}, "mean_difference": 0.0233, "mean_absolute_difference_as_percent_of_the_mean_size": 13.7, "mean_absolute_difference_in_changes_between_members_as_percent_of_their_mean_size": null}, "PBEsol against r²SCAN": {"on_each_member's_sign": {"agree": 2, "disagree": 0, "too_close_to_tell": 1}, "on_each_pair's_order": {"agree": 2, "disagree": 0, "too_close_to_tell": 1}, "mean_difference": -0.01, "mean_absolute_difference_as_percent_of_the_mean_size": 5.9, "mean_absolute_difference_in_changes_between_members_as_percent_of_their_mean_size": null}}}, {"quantity": "Cl 2p3/2 binding energy from the clean face's vacuum level, in eV", "methods_and_checks": ["Plane-wave PAW DFT in VASP 6.6.1, as the difference of total energies with and without a core hole, corrected on a surface for the hole's periodic images. Each functional takes the same structure, which r²SCAN+rVV10 in our DFT code relaxed, mostly from a learned potential's proposal. Each element's binding energies are tied to one measured line, so the functionals' agreement on their size shows little, and it's their changes between members that test them. The runs have a frozen core, and on our test molecules r²SCAN's 2p shifts of Al, Si, P and S were on average 6 to 7% larger than all-electron PySCF's, by up to 0.6 eV, and some metals' were off by as large a share or more. A small shift whose initial- and final-state parts nearly cancel can be off by a larger one. A member with unlike atoms of an element gives the sort that its note names. Unless the quantity names an element, that atom can be of another element from one member to the next, as the one that binds comes first. Outside metals each face has its own zero, its vacuum level, so a change of binding energy between faces includes that of their potentials, and spectra wouldn't show it as it stands. Members can differ in their site and coverage, and their own records have the known errors."], "members": [{"member": "SiMe3Cl", "note": "2p3/2 of Cl in SiMe3Cl, bonded to Si, and to Hf of the surface; its sort is unchecked against measurements", "r²SCAN": 206.33, "HSE06": 206.34, "PBEsol": 206.24}, {"member": "SiCl4", "note": "2p3/2 of Cl in SiCl4, bonded to Si, and to 2 Hf of the surface; its sort is unchecked against measurements", "r²SCAN": 204.66, "HSE06": 204.67, "PBEsol": 204.68}], "agreement": {"margin": 0.1, "all methods": {"on_each_member's_sign": {"agree": 2, "disagree": 0}, "on_each_pair's_order": {"agree": 1, "disagree": 0}}, "HSE06 against r²SCAN": {"on_each_member's_sign": {"agree": 2, "disagree": 0}, "on_each_pair's_order": {"agree": 1, "disagree": 0}, "mean_difference": 0.01, "mean_absolute_difference_as_percent_of_the_mean_size": 0.0, "mean_absolute_difference_in_changes_between_members_as_percent_of_their_mean_size": 0.0}, "PBEsol against r²SCAN": {"on_each_member's_sign": {"agree": 2, "disagree": 0}, "on_each_pair's_order": {"agree": 1, "disagree": 0}, "mean_difference": -0.035, "mean_absolute_difference_as_percent_of_the_mean_size": 0.0, "mean_absolute_difference_in_changes_between_members_as_percent_of_their_mean_size": 6.6}}}]}